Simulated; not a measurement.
{"formula": "Sr5Ti2N6", "space_group": "C2/c", "property": "doping limits", "method": {"name": "r²SCAN supercells of the charged native defects, at one k-point, corrected for their size, and set against HSE06's band edges", "program": "VASP 6.6.1, with our DFT code for the band edges and the permittivity, and pydefect 0.10.1 for the correction", "known_error": "Where two crystals' limits differed by 0.75 eV or more, the one with the lower value had reached the higher measured carrier density in 26 of 26 p-type pairs, mostly against three oxides, and 36 of 47 n-type ones, and in wide gaps the limits can be too hopeful by 0.7 eV or more."}, "notes": ["The limits are from vacancies of Sr, Ti and N; interstitial Sr, Ti and N; the antisites N on Sr, N on Ti, Sr on N, Ti on N, Ti on Sr and Sr on Ti. Net charges are in brackets, with any spin. With its electrons paired, each is taken at its usual charges, or, if it has none, at growing charges of both signs, up to one that is too great for it, and beyond 4 only as far as its ions' full charges lead. Unpaired electrons are tried where one of those states has a level for them. A listed state needn't be the defect's stable one anywhere in the gap, and at a high charge may include carriers that the host traps beside it. The supercell has 78 atoms, and its images lie 10.6 Å apart. There, at one mean-value k-point, away from Γ, VASP relaxed 172 defect structures with PBEsol, and then, with r²SCAN, each defect's best at each charge that it held. A relaxation stops, often at its first step in the second functional, once it is predicted to gain under 4 meV more in the first or 8 meV in the second, and that gain is counted. One that runs out of steps may have up to 50 meV left. The size correction (after Kumagai and Oba) uses a static permittivity of 15.0 to 19.2 by axis.", "A limit is the Fermi level at which the first of these native defects costs nothing, and says nothing of whether a dopant dissolves or is shallow.", "The remaining notes are on the crystal's structure and ground state.", "The gap in r²SCAN is typically 20 to 30% too narrow, by our tests."], "caution": "Some of these results are doubtful; see the notes after them.", "structure": {"cell": {"a": 10.581, "b": 6.826, "c": 13.593, "beta": 101.83}, "sites": [["Sr", "4e", 0, 0.1426, 0.25], ["Sr", "8f", 0.0402, 0.2371, 0.0012], ["Sr", "8f", 0.1559, 0.3812, 0.7213], ["Ti", "8f", 0.224, 0.3905, 0.4285], ["N", "8f", 0.0555, 0.4847, 0.3761], ["N", "8f", 0.1479, 0.0261, 0.6444], ["N", "8f", 0.2121, 0.1044, 0.4266]], "relaxed_in": "r²SCAN", "starting_structure": "a calculated one from the Materials Project"}, "values": {"host_band_gap_eV": 2.59, "p_type_limit_above_valence_band_eV": 0.82, "n_type_limit_below_conduction_band_eV": null, "growth_for_these_limits": "the best for each doping"}, "ground_state": {"method": "r²SCAN", "program": "our DFT code", "energy_above_hull_meV_per_atom": 35, "magnetic_order": "none"}, "notes_on_the_results": {"notes": ["Aligned by the mean electrostatic potential, HSE06's valence-band top lies 0.44 eV below r²SCAN's, and its conduction-band bottom 0.11 eV above r²SCAN's, whose gap is 2.04 eV with the supercell's settings. HSE06 can make a gap this wide too narrow, and both limits too hopeful. In our tests the limits were up to 0.7 eV too hopeful in main-group oxides and nitrides, and the gaps fell shortest in salts, while those of titanates and a tantalate were about right. The chemical potentials are bounded by the crystal's competing phases, calculated in our DFT code with r²SCAN at 0 K, and by N₂ at 1000 K and 1 bar, with free energies from CODATA and the NIST-JANAF tables. Any lower form of its own formula is ignored. These energies put the crystal 20 meV per atom above its competing phases of other formulas, which is within the functional's error, so it is taken as level with them, which narrows the chemical potentials' range or fixes them.", "p-type limit: 0.82 eV, counted from the valence-band top into the gap. With the Fermi level there, interstitial Sr (2+) costs nothing. This is with chemical potentials, counted from the elements at 0 K, of −0.60 eV for Sr, −3.77 eV for Ti and −1.03 eV for N, in equilibrium with N₂ gas at 1000 K and 1 bar, solid Sr₄TiN₄ from the Materials Project and solid SrTiN₂ from the Materials Project.", "In that growth, with the Fermi level at the valence-band top, the formation energies, in the order in which the donors would pin it, are −1.65 eV for interstitial Sr (2+), −2.31 eV for interstitial Ti (4+), −1.98 eV for Sr on N (4+, spin 1/2), −0.89 eV for the N vacancy (2+, spin 1/2), −1.08 eV for Sr on N (3+), −0.70 eV for Ti on Sr (2+), −1.70 eV for Sr on N (5+), −0.71 eV for the N vacancy (3+), −0.56 eV for interstitial Ti (3+, spin 1/2), −0.85 eV for Ti on N (5+), −0.59 eV for Ti on N (6+, spin 1/2), −0.16 eV for Ti on N (4+, spin 1/2), 1.02 eV for Ti on N (7+), 0.30 eV for the N vacancy (+), 0.90 eV for interstitial N (3+), 0.73 eV for interstitial N (2+, spin 1/2), 0.82 eV for Sr on N (2+, spin 1/2), 0.48 eV for interstitial Sr (+, spin 1/2), 0.65 eV for interstitial N (+), 2.40 eV for Ti on N (3+, spin 1), 1.10 eV for Ti on Sr (+, spin 1/2), 2.39 eV for N on Ti (2+, spin 1/2), 4.46 eV for N on Sr (3+), 3.51 eV for Ti on N (2+, spin 3/2), 3.54 eV for N on Sr (2+, spin 1/2), 2.19 eV for N on Ti (+), 3.39 eV for Sr on N (+), 3.61 eV for N on Sr (+) and 5.50 eV for Ti on N (+, spin 2). Where a defect costs more at a greater charge, by these energies it never takes that charge with the Fermi level in the gap. For a lower form of Sr on N (+) there is only a rough estimate from PBEsol, by which it would pin the Fermi level later. Interstitial Sr (2+) has 4 N at 2.52 to 2.70 Å, and one Sr atom has moved 1.5 Å away from it.", "n-type limit: not settled, since the whole cell rearranged around one form of N on Sr (5−), which might pin first. The structures that did settle put it at −0.05 eV or more, counted from the conduction-band bottom into the gap. Only with the Fermi level at that value would interstitial N (3−) cost nothing. This is with chemical potentials, counted from the elements at 0 K, of −0.23 eV for Sr, −3.04 eV for Ti and −1.58 eV for N, in equilibrium with solid Sr₄TiN₄ from the Materials Project, solid SrTiN₂ from the Materials Project and solid Sr₂N from the Materials Project.", "In that growth, with the Fermi level at the conduction-band bottom, the formation energies, in the order in which the acceptors would pin it, are 0.16 eV for interstitial N (3−), 1.09 eV for the Sr vacancy (2−), 2.27 eV for the Ti vacancy (4−), 1.37 eV for interstitial N (2−, spin 1/2), 3.90 eV for N on Ti (5−), 3.98 eV for N on Sr (5−), 3.31 eV for N on Ti (4−, spin 1/2), 1.68 eV for Sr on Ti (2−), 2.71 eV for the Ti vacancy (3−, spin 1/2), 0.91 eV for interstitial N (−), 2.79 eV for N on Sr (3−), 4.20 eV for N on Sr (4−, spin 1/2), 3.18 eV for N on Ti (3−, spin 1), 3.30 eV for N on Sr (2−, spin 1/2), 1.91 eV for the N vacancy (−), 3.86 eV for N on Ti (2−, spin 1/2), 2.93 eV for Sr on Ti (−, spin 1/2), 9.22 eV for Ti on N (3−), 3.32 eV for the Sr vacancy (−, spin 1/2), 4.37 eV for N on Ti (−), 4.42 eV for N on Sr (−) and 7.42 eV for Ti on N (−). Where a defect costs more at a greater charge, by these energies it never takes that charge with the Fermi level in the gap. Interstitial N (3−) has 2 Ti at 1.90 Å and 2 Sr at 2.45 Å, and 2 N atoms have moved 0.9 Å away from it.", "N on Ti (3+) is left out, since it doesn't hold that charge here, and takes electrons from the valence band or from distant atoms. The N vacancy (3−), the N vacancy (2−), N on Ti (7−), N on Ti (6−), Sr on N (−) and Ti on N (2−) are left out, since each doesn't hold that charge here, and gives electrons to the conduction band or to distant atoms. Whether a defect holds a charge was tested only in PBEsol or r²SCAN, so a state that is left out might be held with the Fermi level between r²SCAN's band edge and HSE06's. One of the runs for N on Sr (5−) gave no usable energy, so a cheaper form may have been missed. A hole or an electron in a wide orbital that is made of a band's own states is taken to move with that band's edge from r²SCAN to HSE06. The formation energies above include that change, which is 0.88 eV for N on Sr (3+), 0.44 eV for N on Ti (2+, spin 1/2), 0.88 eV for Ti on N (7+), 0.44 eV for the Sr vacancy (−, spin 1/2), 0.22 eV for Ti on N (−) and 0.22 eV for Ti on N (3−).", "The remaining notes are on the crystal's structure and ground state.", "The crystal lies 35 meV per atom above another structure of this formula, one built by analogy with a form of Ba₅Ti₂N₆, in space group P-1."]}, "run_times": {"this_property": ["Our DFT code, r²SCAN single point (26 atoms, 24 k-points): 22 s on 4 vCPUs (Intel Xeon).", "Our DFT code, HSE06 single point with band energies (26 atoms, 30 k-points, bands at 1 k-point): 3.3 min on 32 vCPUs (Intel Xeon).", "Our DFT code, r²SCAN single point with band energies (26 atoms, 42 k-points, bands at 4 k-points): 16 s on 16 vCPUs (Intel Xeon).", "Our DFT code, r²SCAN DFPT Γ-point phonons, permittivity and Born charges with their ground state (26 atoms, 32 k-points, further k-points of its own for the field's response): 3.8 min on 16 vCPUs (Intel Xeon).", "pydefect, finite-size charge corrections, 228 runs: 1 to 5 s each on 4 vCPUs, summing to 9.3 min.", "Its runs, timed or not, include those on the perfect crystal, and any on an element, but not those behind its hull of competing phases."]}}